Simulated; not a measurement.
{"formula": "Cs4PbMg3F12", "space_group": "R-3m", "property": "spin–orbit splittings at the band edges", "method": {"name": "r²SCAN with spin–orbit coupling", "program": "dft", "known_error": "In our tests on 11 semiconductors with no atom heavier than tellurium, r²SCAN's split-off energies were typically 5% under the measured ones (in Carrier and Wei, arXiv:cond-mat/0403409), while its gaps are usually too narrow, and its spin splittings have had only one test against measurement (Sakano et al., arXiv:1205.3005)."}, "notes": ["The bands, and so the gap, were made self-consistent with spin–orbit coupling, with no atom moved.", "The crystal has an inversion, which with time reversal keeps every level twofold, so no band's spins are split.", "Coordinates of k are in the reciprocal axes of the conventional cell.", "The remaining notes are on the crystal's structure and ground state.", "Without spin–orbit coupling, the gap in r²SCAN of a halide of Tl or Pb is typically about 10% too narrow.", "With spin–orbit coupling a gap in r²SCAN is usually too narrow, so it needn't be nearer the real one than the gap without."], "structure": {"cell": {"a": 6.347, "c": 30.641}, "sites": [["Cs", "6c", 0, 0, 0.1321], ["Cs", "6c", 0, 0, 0.282], ["Pb", "3a", 0, 0, 0], ["Mg", "3b", 0, 0, 0.5], ["Mg", "6c", 0, 0, 0.412], ["F", "18h", 0.1369, 0.8631, 0.4578], ["F", "18h", 0.1514, 0.8486, 0.6213]], "relaxed_in": "r²SCAN", "starting_structure": "a guess, made by putting other elements into another crystal's structure, and relaxing or resizing it with learned potentials"}, "values": {"r²SCAN_gap_without_the_coupling_eV": 5.88, "r²SCAN_gap_with_the_coupling_eV": 5.1, "valence_top_at": "near k = (0.33, 0.33, 0)", "conduction_bottom_at": "zone-boundary point k = (0, 0, 1.5)", "valence_spin_splitting_meV": 0, "valence_spin_splitting_coefficient_α_eV_Å": 0, "conduction_spin_splitting_meV": 0, "conduction_spin_splitting_coefficient_α_eV_Å": 0}, "ground_state": {"method": "r²SCAN", "program": "dft", "energy_above_hull_meV_per_atom": 0, "magnetic_order": "none"}, "notes_on_the_results": {"notes": ["Without the coupling, the conduction edge at the zone-boundary point k = (0, 0, 1.5) has three levels within 471 meV. With it, the second pair of levels there lies 1.24 eV higher than the first, and the third 1.57 eV higher. The closest fit to one threefold level has a split-off energy of 1.34 eV. That doesn't count as a value, since levels so far apart may be unrelated, and fit by chance.", "Without the coupling, the valence edge isn't a threefold level that lies clear of the other bands, so it gets no split-off energy."]}, "run_times": {"this_property": ["r²SCAN+SOC single point with band energies (20 atoms, 32 k-points, with a search for the band edges over many further k-points): 13 s on 16 vCPUs (AMD EPYC)."]}}